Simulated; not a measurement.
{"formula": "Na2BaCaCl6", "space_group": "R3", "property": "band gap", "method": {"name": "HSE06, without phonons or spin–orbit coupling, but for the values that name the coupling", "program": "dft"}, "structure": {"cell": {"a": 7.125, "c": 18.88}, "sites": [["Na", "3a", 0, 0, 0], ["Na", "3a", 0, 0, 0.49], ["Ba", "3a", 0, 0, 0.2067], ["Ca", "3a", 0, 0, 0.6916], ["Cl", "9b", 0.0182, 0.352, 0.757], ["Cl", "9b", 0.0228, 0.6145, 0.2602]], "relaxed_in": "r²SCAN+rVV10", "starting_structure": "a calculated one from the Alexandria database"}, "values": {"band_gap_eV": 6.73, "gap_type": "direct", "valence_top_at": "Γ", "conduction_bottom_at": "Γ", "least_direct_gap_eV": 6.73, "band_gap_with_spin_orbit_eV": 6.71}, "ground_state": {"method": "r²SCAN+rVV10", "program": "dft", "energy_above_hull_meV_per_atom": 57, "band_gap_eV": 5.96, "magnetic_order": "none"}, "notes_on_the_results": {"notes": ["The gap with spin–orbit coupling is HSE06's, less the 0.02 eV that the coupling takes from the gap in r²SCAN on this structure."], "on_the_method": {"known_error": "In our tests on 19 halides to which it gave over 6 eV, HSE06 was 2 eV narrower than the measured gap on average."}}, "run_times": {"this_property": ["HSE06 single point with band energies (10 atoms, 25 k-points, bands at 3 k-points): 20 s on 16 vCPUs (Intel Xeon).", "r²SCAN single point, 2 runs (10 atoms): 10 s (50 k-points) and 19 s (162 k-points) on 4 vCPUs (Intel Xeon).", "r²SCAN single point with band energies, 2 runs (10 atoms, 50 k-points): 12 s (bands at 3 k-points) and 27 s (bands at 40 k-points) on 4 vCPUs (Intel Xeon).", "r²SCAN+SOC single point with band energies (10 atoms, 50 k-points, with a search for the band edges over many further k-points): 36 s on 16 vCPUs (Intel Xeon).", "Together these used 19 vCPU-minutes.", "Of these, the runs added for a study of the band edges with spin–orbit coupling (methods run: r²SCAN, r²SCAN+SOC) used 14 vCPU-minutes.", "A calculation may also rest on runs that weren't added for it."]}}